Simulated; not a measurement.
{"formula": "ScRh3", "space_group": "Pm-3m", "property": "electron–phonon coupling and superconductivity", "method": {"name": "Harmonic phonons and their coupling to the electrons by linear response in r²SCAN, without spin–orbit coupling, and then the isotropic Eliashberg equations, with an assumed μ* of 0.13, the conventional value (arXiv:cond-mat/9604124), which we take at the phonons' root mean square energy", "program": "dft", "known_error": "In our tests on 39 superconductors it gave 0.3 to 5.5 times the measured transition temperature, and typically 1.3 times, on 20 its λ was typically 1.5 times the value inferred from experiment, and a few metals that hardly superconduct, or don't, got transitions of up to 12 K."}, "notes": ["The mesh of phonons stands for a supercell 12 Å wide. The electrons' smearing of 0.4 eV, with which the phonons were calculated, can hide a weak charge-density wave. For the sums over the Fermi surface, the phonons and their coupling were interpolated onto a much denser mesh.", "Our own script gets the gap at 0 K, which is Δ and not 2Δ, from the isotropic transition by Mitrović's fit, the coherence length from that gap, and the penetration depth from λ and the plasma energy, as means over directions for a crystal without defects."], "caution": "Some of these results are doubtful; see the notes after them.", "structure": {"cell": {"a": 3.896}, "sites": [["Sc", "1a", 0, 0, 0], ["Rh", "3c", 0, 0.5, 0.5]], "relaxed_in": "r²SCAN", "starting_structure": "a measured one from the Crystallography Open Database"}, "values": {"electron_phonon_coupling_lambda": 0.44, "lambda_by_the_element_that_moves": {"Sc": 0.06, "Rh": 0.38}, "three_lowest_branches_share_of_lambda_percent": 29, "most_strongly_coupled_share_of_the_zone_that_gives_half_of_lambda_percent": 42, "superconducting_temperature_K": 0.64, "superconducting_temperature_at_other_mu_star_K": {"0.10": 1.3, "0.16": 0.26}, "superconducting_temperature_anisotropic_K": 0.9, "superconducting_temperature_by_mcmillans_formula_K": 0.72, "superconducting_temperature_by_allen_and_dynes_formula_K": 0.73, "superconducting_gap_meV": 0.098, "london_penetration_depth_nm": 40, "coherence_length_nm": 690, "sommerfeld_coefficient_with_phonon_enhancement_mJ_per_K2_per_mol_of_formula_units": 13, "states_of_both_spins_at_fermi_level_per_eV_per_atom": 0.94, "plasma_energy_eV": 6.0, "root_mean_square_fermi_speed_1e6_m_per_s": 0.46, "coupling_weighted_logarithmic_mean_phonon_energy_meV": 18, "coupling_weighted_root_mean_square_phonon_energy_meV": 19, "lambda_times_mean_square_phonon_energy_meV2": 160, "phonon_energy_below_which_half_of_lambda_lies_meV": 18, "highest_phonon_energy_meV": 30}, "ground_state": {"method": "r²SCAN", "program": "dft", "energy_above_hull_meV_per_atom": 0, "magnetic_order": "none"}, "notes_on_the_results": {"notes": ["The density of states is averaged over much less than 0.1 eV, and a mean over that range differs from it.", "The anisotropic transition temperature is from equations that let the gap vary over the Fermi surface, and follow the density of states away from the Fermi level. At a quarter of that temperature, the middle 90% of the states at the Fermi level have gaps of 0.086 to 0.173 meV, a spread of 69% of their mean. With a transition under 1 K, that spread is unsure, and isn't among the values.", "With an eighth of the points on the mesh for the Fermi surface, λ comes out 1% higher, and the transition within 0.1 K. The full mesh's density of states is within 3% of the converged one. The phonons' own mesh wasn't refined. The phonons were calculated directly at none of the wavevectors that would double the primitive cell, so an instability there could be missed."]}, "run_times": {"this_property": ["r²SCAN single point (4 atoms, 128 k-points): 4 s on 4 vCPUs (Intel Xeon).", "r²SCAN relaxation, 2 runs (4 atoms): 6 s (686 k-points, 3 steps) and 7 s (3,456 k-points, 2 steps) on 4 vCPUs.", "r²SCAN DFPT electron–phonon coupling with its ground state, Boltzmann resistivity and Eliashberg equations (4 atoms, 9×9×9 k-mesh, 3×3×3 q-mesh, 26×26×26 fine k- and q-mesh): 2.5 min on 16 vCPUs (AMD EPYC).", "Together these used 42 vCPU-minutes."]}}